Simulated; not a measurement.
{"formula": "PbSn3Te4", "space_group": "Pm-3m", "property": "shifts of the vibrations at Γ with pressure", "method": {"name": "harmonic modes at Γ, from force constants by displacements in r²SCAN+rVV10, in cells with 1% less and more volume, with the shape and atoms relaxed", "program": "The DFT code, with our own scripts for the modes and their slopes", "known_error": "In our tests on 14 insulators without moments, half of 62 measured slopes, all under 10 cm⁻¹ per GPa, were met within 0.4, and nine in ten within 1.1."}, "notes": ["A Grüneisen parameter is −d ln ν/d ln V, and a slope is that times the frequency over the bulk modulus, both at zero pressure and 0 K.", "A line whose frequency is imaginary or zero is given no shift.", "Under 50 cm⁻¹ neither a Grüneisen parameter nor a slope counts as a value, since a small error in the forces can change them much.", "In our tests, two codes' Grüneisen parameters differed by up to 0.15 for lines above 170 cm⁻¹, and mostly by up to 0.4 for those from 90 to 150, and none under 90 was compared. For a line near 90 cm⁻¹ that pressure softens fast, they were −5.9 and −4.4.", "Polar modes are taken at their transverse frequencies.", "A negative frequency is an imaginary one.", "The k-points can move a metal's low modes far: in our tests a denser mesh raised one by half in one metal, and made a large imaginary one real in another.", "The vibrations are calculated without spin–orbit coupling, which can shift them with such heavy atoms.", "The remaining notes are on the crystal's structure and ground state.", "Without spin–orbit coupling, the gap in r²SCAN+rVV10 of a compound of Pb, Bi or Po can be far wider than the real one, as it is in PbTe and Bi₂Te₃."], "caution": "Some of these results are doubtful; see the notes after them.", "structure": {"cell": {"a": 6.375}, "sites": [["Pb", "1a", 0, 0, 0], ["Sn", "3c", 0, 0.5, 0.5], ["Te", "1b", 0.5, 0.5, 0.5], ["Te", "3d", 0.5, 0, 0]], "relaxed_in": "r²SCAN+rVV10", "starting_structure": "an ordered model of a disordered alloy, made by putting other elements into a structure from the Materials Project or the Crystallography Open Database and relaxing it with the learned potential PET-OMat"}, "values": {"highest_mode_slope_cm-1_per_GPa": null, "highest_mode_gruneisen_parameter": null, "least_gruneisen_parameter_of_modes_from_50_cm-1": null, "modes": [{"frequency_cm-1": -36, "symmetry": "T1u", "allowed_in": "infrared", "gruneisen_parameter": null, "slope_cm-1_per_GPa": null, "kinetic_energy_and_motion": "Sn 51%, Te 48%"}, {"frequency_cm-1": 23, "symmetry": "T2u", "allowed_in": "neither Raman nor infrared", "gruneisen_parameter": null, "slope_cm-1_per_GPa": null, "kinetic_energy_and_motion": "Sn 100%"}, {"frequency_cm-1": 27, "symmetry": "T1u", "allowed_in": "infrared", "gruneisen_parameter": null, "slope_cm-1_per_GPa": null, "kinetic_energy_and_motion": "Sn 53%, Pb 34%"}, {"frequency_cm-1": 39, "symmetry": "T1u", "allowed_in": "infrared", "gruneisen_parameter": null, "slope_cm-1_per_GPa": null, "kinetic_energy_and_motion": "Sn 63%, Pb 27%"}, {"frequency_cm-1": 53, "symmetry": "T2u", "allowed_in": "neither Raman nor infrared", "gruneisen_parameter": null, "slope_cm-1_per_GPa": null, "kinetic_energy_and_motion": "Te 100%"}, {"frequency_cm-1": 64, "symmetry": "T1u", "allowed_in": "infrared", "gruneisen_parameter": null, "slope_cm-1_per_GPa": null, "kinetic_energy_and_motion": "Te 98%"}, {"frequency_cm-1": 89, "symmetry": "T1u", "allowed_in": "infrared", "gruneisen_parameter": null, "slope_cm-1_per_GPa": null, "kinetic_energy_and_motion": "Te 83%, Pb 17%; stretches Pb–Te"}], "bulk_modulus_GPa": 46}, "ground_state": {"method": "r²SCAN+rVV10", "program": "dft", "energy_above_hull_meV_per_atom": 5, "magnetic_order": "none"}, "notes_on_the_results": {"notes": ["An imaginary frequency means that in r²SCAN+rVV10 the crystal would distort along that vibration. Moving the atoms along the vibration at 36i cm⁻¹ would lower the space group to P4mm, R3m or Amm2, or further, depending on how its components are combined.", "No shift counts as a value, since the structure is unstable as calculated.", "Its harmonic spectrum, by frozen waves, isn't settled, since in the runs for the forces the crystal didn't keep the energy or the gap with which it relaxed. So its stability isn't known, and the same may have spoilt the numbers here."]}, "run_times": {"this_property": ["r²SCAN+rVV10 relaxation in a fixed cell, 3 runs (8 atoms, 128 k-points, 1 step): 8 s each on 4 vCPUs (AMD EPYC), summing to 24 s.", "r²SCAN+rVV10 finite-difference Γ-point phonons with their ground state, 3 runs (8 atoms, 500 k-points): 78 to 93 s each on 16 vCPUs (AMD EPYC), summing to 4.3 min.", "Together these used 70 vCPU-minutes."]}}